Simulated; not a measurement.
{"formula": "LaLuO3", "space_group": "R-3", "property": "effective masses", "method": {"name": "r²SCAN without spin–orbit coupling or phonons, as the bare bands' conductivity masses, averaged over each edge's carriers at 300 K", "program": "The DFT code and BoltzTraP2 26.3.1", "known_error": "In our tests against HSE06 with spin–orbit coupling, r²SCAN's mean masses were 8% off for the electrons of 12 semiconductors and 13% off for the holes of nine, which were mostly too light."}, "notes": ["A carrier's mass is the harmonic mean over directions.", "The distance to the next band is the least at one k-point, among the states within 0.1 eV of the edge.", "r²SCAN puts lutetium's filled 4f level too high, so it may form the valence top here or mix into it, where a real crystal's doesn't.", "Coordinates of k are in the reciprocal axes of the conventional cell.", "The remaining notes are on the crystal's structure and ground state.", "The gap in r²SCAN is typically 20 to 30% too narrow, by our tests."], "caution": "The crystal's structure or ground state is in some doubt; see the notes after the results.", "structure": {"cell": {"a": 5.89, "c": 15.474}, "sites": [["La", "6c", 0, 0, 0.1321], ["Lu", "6c", 0, 0, 0.3516], ["O", "18f", 0.0273, 0.3038, 0.2538]], "relaxed_in": "r²SCAN", "starting_structure": "a calculated one from the Open Quantum Materials Database"}, "values": {"electron_mass_mₑ": 0.7, "electron_masses_by_direction_mₑ": {"in the ab plane": 0.98, "along c": 0.44}, "electron_density_of_states_mass_mₑ": 0.69, "effective_density_of_conduction_states_at_300_K_per_cm3": 1.5e+19, "conduction_bottom_at": "Γ", "distance_to_the_next_conduction_band_eV": 0.71, "hole_mass_mₑ": 2.1, "hole_masses_by_direction_mₑ": {"in the ab plane": 1.6, "along c": 4.6}, "hole_density_of_states_mass_mₑ": 6.3, "effective_density_of_valence_states_at_300_K_per_cm3": 3.9e+20, "valence_top_at": "near k = (0.03, 0.47, 0.59)", "distance_to_the_next_valence_band_eV": 0.16}, "ground_state": {"method": "r²SCAN", "program": "dft", "energy_above_hull_meV_per_atom": 74, "magnetic_order": "none"}, "notes_on_the_results": {"notes": ["The remaining notes are on the crystal's structure and ground state.", "The crystal lies 74 meV per atom above another structure of this formula, one from the Materials Project in space group Pnma."]}, "run_times": {"this_property": ["r²SCAN single point with band energies, 2 runs (10 atoms, 4×4×4 k-mesh): 7 s (bands at 1 k-point) and 12 s (bands at 60 k-points) on 4 vCPUs (AMD EPYC).", "r²SCAN single point with band energies, 4 runs (10 atoms, 4×4×4 k-mesh): from 8 s (bands at 259 k-points) to 10 s (bands at 320 k-points) on 16 vCPUs (AMD EPYC), summing to 37 s.", "BoltzTraP2, band interpolation and Boltzmann transport (10 atoms, 5 bands, 572 irreducible k-points): 12 s on 4 vCPUs (AMD EPYC).", "Together these used 12 vCPU-minutes."]}}